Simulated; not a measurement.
{"formula": "Li3PaBr2Cl6", "space_group": "C2/m", "property": "band gap", "method": {"name": "HSE06, without phonons or spin–orbit coupling, but for the values that name the coupling", "program": "dft", "known_error": "In our three tests on gaps that end in an empty f level, HSE06 without spin–orbit coupling lay 0 to 1.1 eV above the measured optical gap."}, "notes": ["The change that spin–orbit coupling makes to the gap is from HSE06 made self-consistent with it.", "Coordinates of k are in the reciprocal axes of the conventional cell.", "The remaining notes are on the crystal's structure and ground state.", "Few compounds of Pa have been made, so a missing competing phase is likelier than usual."], "values": {"band_gap_eV": 2.61, "gap_type": "direct", "valence_top_at": "zone-boundary point k = (0, 0, 0.5)", "conduction_bottom_at": "zone-boundary point k = (0, 0, 0.5)", "least_direct_gap_eV": 2.61, "band_gap_with_spin_orbit_eV": 2.37, "least_direct_gap_with_spin_orbit_eV": 2.37}, "structure": {"cell": {"a": 13.299, "b": 7.505, "c": 5.943, "beta": 95.52}, "sites": [["Li", "2a", 0, 0, 0], ["Li", "4f", 0.25, 0.25, 0.5], ["Pa", "2d", 0, 0.5, 0.5], ["Br", "4i", 0.1642, 0, 0.2561], ["Cl", "4i", 0.3484, 0, 0.7371], ["Cl", "8j", 0.0876, 0.2593, 0.7508]], "relaxed_in": "r²SCAN+rVV10", "starting_structure": "a calculated one from the Alexandria database"}, "ground_state": {"method": "r²SCAN+rVV10", "program": "dft", "energy_above_hull_meV_per_atom": 61, "band_gap_eV": 1.4, "band_gap_with_spin_orbit_eV": 1.2, "magnetic_order": "none"}, "run_times": {"this_property": ["HSE06 single point with band energies (12 atoms, 50 k-points, bands at 4 k-points): 1.7 min on 16 vCPUs (Intel Xeon).", "HSE06 single point (12 atoms, 18 k-points): 33 s on 16 vCPUs (Intel Xeon).", "HSE06+SOC single point (12 atoms, 18 k-points): 5.5 min on 16 vCPUs (Intel Xeon).", "Together these used 2.1 vCPU-hours."]}}